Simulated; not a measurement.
{"formula": "BaNi2Al9", "space_group": "P6/mmm", "property": "phonon spectrum", "method": {"name": "harmonic phonons by finite displacements in r²SCAN", "program": "The DFT code for the forces and phonopy 4.13 for the interpolation, with our own scripts for the force constants and sums", "known_error": "In our tests on crystals that r²SCAN makes metals without moments, the entropy at 298 K was typically 2% from the measured one and at worst 13% too low (13 crystals), the highest optical frequency at Γ, without any longitudinal shift, typically 4% and at worst 14% (14), and the zone's boundary wasn't tested."}, "notes": ["The force constants are from frozen waves at 6 distinct wavevectors, on a superlattice that is at least 15 Å across.", "The electrons are smeared by 0.15 eV, which weakens any anomaly that comes from the Fermi surface.", "The sums over the modes are given whether or not the crystal survives to each temperature, and leave out anharmonicity, thermal expansion and the electrons' part.", "The k-points can move a metal's low modes far: in our tests a denser mesh raised one by half in one metal, and made a large imaginary one real in another.", "An instability that the Fermi surface causes between the calculated wavevectors could be missed, as could a weak one to a uniform strain.", "The Debye temperature is that of a Debye spectrum with the same mean frequency, and can lie far from the usual one, which rests on the sound waves.", "The dispersion's lines are in the reciprocal axes of the conventional cell, and run from Γ up to the wave that doubles the primitive cell. A point with * is interpolated, which is least sure for the lowest branches, and can make a real mode imaginary."], "values": {"has_imaginary_modes": false, "highest_frequency_cm-1": 460, "optical_frequencies_at_gamma_cm-1": [66, 76, 76, 95, 143, 166, 166, 183, 190, 190, 196, 202, 202, 227, 227, 242, 242, 243, 243, 263, 263, 269, 269, 276, 278, 278, 282, 298, 307, 316, 435, 450, 450], "frequencies_at_zone_boundary_cm-1": {"M": [52, 63, 72, 77, 92, 116, 122, 122, 139, 152, 186, 186, 187, 187, 200, 222, 223, 228, 234, 239, 246, 247, 249, 251, 258, 265, 270, 273, 284, 297, 305, 306, 310, 445, 449, 450], "L": [62, 65, 99, 124, 133, 142, 143, 158, 158, 174, 174, 181, 191, 193, 196, 197, 216, 220, 224, 230, 238, 260, 263, 264, 266, 270, 279, 279, 280, 291, 299, 305, 306, 446, 450, 450], "A": [69, 69, 102, 127, 127, 142, 142, 149, 155, 155, 182, 187, 187, 191, 203, 226, 226, 228, 228, 230, 240, 251, 258, 266, 266, 268, 268, 272, 272, 302, 305, 305, 308, 450, 450, 460]}, "dispersion_cm-1": {"(ζ, 0, 0)": {"ζ = 0": [0, 0, 0, 66, 76, 76, 95, 143, 166, 166, 183, 190, 190, 196, 202, 202, 227, 227, 242, 242, 243, 243, 263, 263, 269, 269, 276, 278, 278, 282, 298, 307, 316, 435, 450, 450], "ζ = 1/4*": [36, 46, 62, 68, 86, 96, 96, 134, 150, 163, 184, 188, 189, 197, 201, 209, 224, 227, 241, 242, 245, 245, 254, 254, 267, 268, 270, 275, 282, 292, 301, 306, 314, 439, 450, 450], "ζ = 1/2": [52, 63, 72, 77, 92, 116, 122, 122, 139, 152, 186, 186, 187, 187, 200, 222, 223, 228, 234, 239, 246, 247, 249, 251, 258, 265, 270, 273, 284, 297, 305, 306, 310, 445, 449, 450]}, "(ζ, ζ, 0)": {"ζ = 0": [0, 0, 0, 66, 76, 76, 95, 143, 166, 166, 183, 190, 190, 196, 202, 202, 227, 227, 242, 242, 243, 243, 263, 263, 269, 269, 276, 278, 278, 282, 298, 307, 316, 435, 450, 450], "ζ = 1/3*": [62, 62, 81, 97, 106, 106, 110, 110, 141, 168, 168, 186, 186, 188, 204, 225, 229, 229, 232, 232, 246, 247, 253, 253, 255, 264, 272, 272, 278, 302, 302, 308, 308, 447, 447, 450], "ζ = 1/2": [52, 63, 72, 77, 92, 116, 122, 122, 139, 152, 186, 186, 187, 187, 200, 222, 223, 228, 234, 239, 246, 247, 249, 251, 258, 265, 270, 273, 284, 297, 305, 306, 310, 445, 449, 450]}, "(0, 0, ζ)": {"ζ = 0": [0, 0, 0, 66, 76, 76, 95, 143, 166, 166, 183, 190, 190, 196, 202, 202, 227, 227, 242, 242, 243, 243, 263, 263, 269, 269, 276, 278, 278, 282, 298, 307, 316, 435, 450, 450], "ζ = 1/4": [64, 64, 92, 97, 97, 106, 144, 147, 147, 166, 166, 178, 192, 197, 213, 213, 214, 214, 234, 234, 253, 253, 253, 266, 267, 267, 270, 270, 290, 291, 291, 301, 309, 442, 450, 450], "ζ = 1/2": [69, 69, 102, 127, 127, 142, 142, 149, 155, 155, 182, 187, 187, 191, 203, 226, 226, 228, 228, 230, 240, 251, 258, 266, 266, 268, 268, 272, 272, 302, 305, 305, 308, 450, 450, 460]}}, "density_of_states": {"bin_width_cm-1": 25, "percent_of_modes": [0, 1, 6, 4, 5, 6, 5, 11, 11, 10, 17, 8, 7, 0, 0, 0, 0, 5, 3]}, "mean_frequency_cm-1": 226, "mean_frequency_by_element_cm-1": {"Ba": 78, "Ni": 210, "Al": 245}, "debye_temperature_of_the_mean_frequency_K": 433, "widest_gap_cm-1": 119, "branch_groups": [{"branches": 33, "range_cm-1": [0, 316], "kinetic_energy_percent": {"Al": 74, "Ni": 17}}, {"branches": 3, "range_cm-1": [435, 460], "kinetic_energy_percent": {"Al": 87, "Ni": 13}}], "zero_point_energy_meV_per_atom": 41.9, "vibrational_free_energy_meV_per_atom": {"50 K": 42, "100 K": 39, "200 K": 26, "298 K": 3, "600 K": -110, "1000 K": -317}, "vibrational_entropy_J_per_K_mol_atoms": {"50 K": 1.9, "100 K": 7.2, "200 K": 18.4, "298 K": 26.9, "600 K": 43.3, "1000 K": 55.8}, "isochoric_heat_capacity_J_per_K_mol_atoms": {"50 K": 4.1, "100 K": 12.0, "200 K": 19.8, "298 K": 22.3, "600 K": 24.2, "1000 K": 24.7}, "isochoric_specific_heat_at_298_K_J_per_g_K": 0.539, "mean_on_site_force_constant_N_per_m": {"Ba": 56, "Ni": 175, "Al": 108}, "rms_displacement_along_one_axis_at_298_K_Å": {"Ba": 0.106, "Ni": 0.07, "Al": 0.091}, "rms_displacement_along_one_axis_at_0_K_Å": {"Ba": 0.042, "Ni": 0.04, "Al": 0.055}, "rms_displacement_by_axis_at_298_K_Å": {"Ba": {"c": 0.085, "perpendicular to c": 0.114}, "Ni": {"c": 0.072, "perpendicular to c": 0.069}, "Al": {"c": 0.087, "perpendicular to c": 0.093}}}, "structure": {"cell": {"a": 7.907, "c": 3.954}, "sites": [["Ba", "1a", 0, 0, 0], ["Ni", "2c", "1/3", "2/3", 0], ["Al", "3f", 0.5, 0, 0], ["Al", "6m", 0.2145, 0.429, 0.5]], "relaxed_in": "r²SCAN", "starting_structure": "a calculated one from the Materials Project"}, "ground_state": {"method": "r²SCAN", "program": "dft", "energy_above_hull_meV_per_atom": 0, "magnetic_order": "none"}, "notes_on_the_results": {"notes": ["The zone's boundary is listed only where a wave doubles the cell. The softest mode there has 85% of its kinetic energy on Ba and 14% on Al, and moves the atoms mostly perpendicular to c. Ba moves furthest."]}, "run_times": {"this_property": ["r²SCAN single point (12 atoms, 768 k-points): 26 s on 4 vCPUs (AMD EPYC).", "r²SCAN single point, 33 runs: from 37 s (12 atoms, 768 k-points) to 4.1 min (48 atoms, 192 k-points) on 16 vCPUs (AMD EPYC), summing to 62 min.", "phonopy, phonon spectrum and thermal properties from given force constants (12 atoms): 2 s on 4 vCPUs (AMD EPYC).", "phonopy, phonon density of states from given force constants (12 atoms): 2 s on 4 vCPUs (AMD EPYC).", "phonopy, phonon dispersion from given force constants (12 atoms): 2 s on 4 vCPUs (AMD EPYC).", "Together these used 17 vCPU-hours."]}}